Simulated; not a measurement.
{"formula": "Sr2Cu3Ga4Ge", "space_group": "P-4m2", "property": "plasma frequency and Fermi velocity", "method": {"name": "r²SCAN", "program": "The DFT code and BoltzTraP2 26.3.1", "known_error": "In our tests on 28 metals, its plasma frequencies missed the measured ones by 13% in the median and were mostly too high, most of all in the magnets Fe and FeSn, at 1.7 and 2.6 times the measured."}, "notes": ["BoltzTraP2 interpolated the bands from 276 irreducible k-points. The sums over the Fermi surface are at 300 K, without spin–orbit coupling. The plasma frequency is Drude's, unscreened. All electrons are taken to have one mean free path λ, which isn't calculated. Correlations that make electrons heavier are left out."], "values": {"plasma_frequency_eV": 4.91, "rms_fermi_velocity_1e5_m_per_s": 6.79, "resistivity_times_mean_free_path_1e-16_ohm_m2": 14.3, "lowest_plasma_frequency_eV": 3.44, "highest_plasma_frequency_eV": 5.5, "resistivity_times_mean_free_path_along_best_axis_1e-16_ohm_m2": 11.5, "resistivity_times_mean_free_path_along_worst_axis_1e-16_ohm_m2": 27.6}, "structure": {"cell": {"a": 4.248, "c": 10.589}, "sites": [["Sr", "2g", 0, 0.5, 0.2537], ["Cu", "1a", 0, 0, 0], ["Cu", "2g", 0, 0.5, 0.6257], ["Ga", "1c", 0.5, 0.5, 0.5], ["Ga", "1d", 0, 0, 0.5], ["Ga", "2g", 0, 0.5, 0.8608], ["Ge", "1b", 0.5, 0.5, 0]], "relaxed_in": "r²SCAN", "starting_structure": "a calculated one from the Alexandria database"}, "ground_state": {"method": "r²SCAN", "program": "dft", "energy_above_hull_meV_per_atom": 81, "magnetic_order": "none"}, "notes_on_the_results": {"notes": ["The plasma frequency is 5.50 eV in the ab plane and 3.44 along c, with a root mean square of 4.91. On their own k-mesh, these sums have 0.38 states per eV and atom at the Fermi level.", "The resistivity times λ is 11.5 × 10⁻¹⁶ Ω m² in the ab plane and 27.6 along c, with a harmonic mean of 14.3."]}, "run_times": {"this_property": ["r²SCAN single point with band energies (10 atoms, 256 k-points, bands at 50 k-points): 34 s on 4 vCPUs (AMD EPYC).", "r²SCAN single point with band energies, 4 runs (10 atoms, 256 k-points): from 17 s (bands at 115 k-points) to 35 s (bands at 320 k-points) on 16 vCPUs (AMD EPYC), summing to 1.8 min.", "BoltzTraP2, band interpolation and Boltzmann transport, 3 runs (10 atoms): from 6 s (5 bands, 50 irreducible k-points) to 8 s (6 bands, 276 irreducible k-points) on 4 vCPUs (AMD EPYC), summing to 21 s.", "Together these used 32 vCPU-minutes."]}}